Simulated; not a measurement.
{"formula": "TlTaS3", "space_group": "Pnma", "property": "point defect", "of": {"defect": "F on S's site", "site": ["S", "4c", 0.2461, 0.25, 0.7875]}, "method": {"name": "HSE06 supercell at one k-point, with the atoms held where r²SCAN left them after a search in PBEsol, and corrected for its size", "program": "VASP 6.6.1, with our DFT code for the band gap and the permittivities, and pydefect 0.10.1 for the correction"}, "notes": ["Only the nearest neighbours are listed, so longer bonds may be left out.", "A shallow level's depth isn't the hybrid's own, since the model takes its mass and permittivity from the study in r²SCAN."], "caution": "Some of these results are doubtful; see the notes after them.", "values": {"host_band_gap_eV": 1.09, "stable_charges": [1, 0], "transition_levels": [{"charges": "+1/0", "above_valence_band_eV": 1.09, "below_conduction_band_eV": 0.0, "kind": "shallow donor"}]}, "structure": {"cell": {"a": 9.34, "b": 3.519, "c": 14.456}, "sites": [["Tl", "4c", 0.0253, 0.25, 0.1726], ["Ta", "4c", 0.3389, 0.25, 0.9305], ["S", "4c", 0.2461, 0.25, 0.7875], ["S", "4c", 0.3082, 0.25, 0.5], ["S", "4c", 0.479, 0.25, 0.0982]], "relaxed_in": "r²SCAN", "starting_structure": "a measured one from the Crystallography Open Database"}, "ground_state": {"method": "r²SCAN", "program": "our DFT code", "energy_above_hull_meV_per_atom": 0, "magnetic_order": "none"}, "notes_on_the_results": {"notes": ["Charges from +1 to −1 were calculated, in a supercell of 60 atoms whose images lie 10.0 Å apart. There, at one mean-value k-point, away from Γ, VASP relaxed twelve defect structures with PBEsol, and then, with r²SCAN, the best at each charge that the defect held. A relaxation stops, often at its first step in the second functional, once it is predicted to gain under 4 meV more in the first or 8 meV in the second, and that gain is counted. One that runs out of steps may have up to 50 meV left. The size correction (after Kumagai and Oba) uses a static permittivity of 20 to over 200 by axis. Of three sites it is on the one that is lowest at a charge of +1, by 0.58 and 0.64 eV in PBEsol. Its other charges were started only there, and on another site its levels may differ.", "VASP then ran HSE06 on two of the defect's structures and on the perfect cell, with the atoms held. Those are the states that were stable in r²SCAN or might become so, and the hybrid hasn't tested any other charge. The valence-band top is the perfect cell's highest level, moved by r²SCAN's step from its k-point to the true top, and the gap of 1.1 eV is HSE06's by our DFT code. These values leave out spin–orbit coupling, which hardly changes the ground state's gap.", "As the Fermi level rises through the gap, the defect's charge goes from +1 to 0. (+1/0) is shallow: no deeper state of its electron was found, and a hydrogen-like model with a calculated band mass of 0.74 free-electron masses binds it by under 0.01 eV. No negative state was found to be stable in the gap.", "Counting from the valence-band top, the study from r²SCAN's energies, in the same gap, has (+1/0) shallow, under 0.01 eV from the conduction-band bottom by a hydrogen-like model.", "At a charge of +1, it has 1 Ta at 1.92 Å, where S had 1 Ta at 2.24 Å, and lies 0.6 Å off the site.", "At a charge of −1 the extra electrons spread widely from each of the search's usual starting structures that settled in PBEsol, whose conduction band lies too low. So three distorted starting structures were relaxed again at a k-point where that band lies 0.23 eV higher. The lowest structure that kept those electrons localised was relaxed in r²SCAN at the usual k-point, but gave no such state there. A DX centre isn't ruled out.", "The remaining notes are on the crystal's structure and ground state.", "Without spin–orbit coupling, a narrow gap in r²SCAN of a compound of Sb, Te, Hg or Tl can be too wide as well as too narrow."], "on_the_method": {"known_error": "Twenty donors' levels were 0.13 eV from measured ones on average, but the eight deeper than 0.1 eV were 0.3 off and the worst 1.2."}}, "run_times": {"this_property": ["Our DFT code, r²SCAN single point (20 atoms, 20 k-points): 9 s on 4 vCPUs (AMD EPYC).", "Our DFT code, r²SCAN single point (20 atoms, 84 k-points): 19 s on 4 vCPUs (AMD EPYC).", "Our DFT code, HSE06 single point with band energies (20 atoms, 32 k-points, bands at 3 k-points): 2.1 min on 32 vCPUs (AMD EPYC).", "Our DFT code, HSE06 single point (20 atoms, 32 k-points): 93 s on 32 vCPUs (AMD EPYC).", "Our DFT code, r²SCAN single point with band energies (20 atoms, 48 k-points, bands at 4 k-points): 17 s on 4 vCPUs (AMD EPYC).", "Our DFT code, r²SCAN DFPT Γ-point phonons, permittivity and Born charges with their ground state (20 atoms, 84 k-points, 384-point k-mesh for the density and further k-points of its own for the field's response): 4.6 min on 16 vCPUs (AMD EPYC).", "Our DFT code, r²SCAN DFPT Γ-point phonons with their ground state (20 atoms, 330 k-points): 4.2 min on 16 vCPUs (AMD EPYC).", "pydefect, finite-size charge corrections, 14 runs: 2 to 5 s each on 4 vCPUs (AMD EPYC), summing to 49 s.", "Its runs, timed or not, include those on the perfect crystal, and the semilocal search for the defect's structures."]}}